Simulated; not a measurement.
{"formula": "LaSnF7", "space_group": "P2_1", "property": "refractive index and optical absorption", "method": {"name": "r²SCAN by independent particles, moved to HSE06's gap, without excitons, local fields, phonons or spin–orbit coupling", "program": "dft", "known_error": "In our tests on 54 crystals with direct gaps over 1.2 eV, it missed the refractive index measured below the gap by 3% on average, while Abbe numbers were about a quarter too high, and absorption near the edge was often only half the measured."}, "notes": ["r²SCAN misplaces the f levels of La, so the transitions from or to them are unreliable.", "The onsets rest on HSE06's gap, which is too narrow in such halides, and leave out excitons, which lower a real edge and so take back part of that error. In our tests on five, that gap lay from 1.5 eV under the measured edge of absorption to 0.3 above it.", "The remaining notes are on the crystal's structure and ground state.", "The gap of a halide in r²SCAN is typically 25 to 35% too narrow, by our tests."], "caution": "The crystal's structure or ground state is in some doubt; see the notes after the results.", "values": {"refractive_index_at_long_wavelengths": 1.45, "electronic_permittivity": 2.1, "refractive_index_at_589_nm": 1.46, "refractive_index_at_589_nm_by_polarisation": {"at 22° from a": 1.45, "along b": 1.46, "at 34° from c": 1.47}, "birefringence_at_long_wavelengths": 0.014, "birefringence_at_589_nm": 0.015, "abbe_number": 82, "onset_of_direct_absorption_at_1_per_μm_eV": 7.99, "onset_above_band_gap_eV": 0.23, "onset_of_direct_absorption_at_10_per_μm_eV": 8.75, "direct_absorption_at_589_nm_per_μm": 0, "efficiency_of_an_ideal_solar_cell_0.5_μm_thick_by_direct_absorption_percent": 0.0}, "structure": {"cell": {"a": 6.29, "b": 5.808, "c": 8.459, "beta": 102.05}, "sites": [["La", "2a", 0.1621, 0, 0.1884], ["Sn", "2a", 0.3073, 0.0106, 0.7228], ["F", "2a", 0.0609, 0.7977, 0.7123], ["F", "2a", 0.0643, 0.6709, 0.0305], ["F", "2a", 0.1113, 0.2795, 0.7077], ["F", "2a", 0.2613, 0.001, 0.4861], ["F", "2a", 0.3588, 0.021, 0.9607], ["F", "2a", 0.4524, 0.729, 0.2739], ["F", "2a", 0.4781, 0.258, 0.2609]], "relaxed_in": "r²SCAN", "starting_structure": "a guess, made by putting other elements into another crystal's structure, and relaxing or resizing it with learned potentials"}, "ground_state": {"method": "r²SCAN", "program": "dft", "energy_above_hull_meV_per_atom": 6, "magnetic_order": "none"}, "notes_on_the_results": {"notes": ["Every transition is moved up by 1.39 eV, which makes the least direct gap 7.77 eV, as in HSE06. That is also its band gap.", "The transition across r²SCAN's least direct gap, at Γ, is weak: its Kane energy 2|p|²/m is 0.06 eV, as a mean over polarisations. The first transition at that point whose mean Kane energy is 1 eV or more lies 0.99 eV higher.", "Some polarisation reaches 1 per μm at 7.90 eV, and at 8.18 eV all of them do, a spread of 0.28 eV. The first polarisation lies at 37° from c and the last along b, 90° apart.", "Up to 15 eV, the mean ε₂, smoothed by 0.1 eV, has peaks of 1.7 at 9.3 eV, 2.7 at 11.5 eV and 2.6 at 13.1 eV.", "The remaining notes are on the crystal's structure and ground state.", "The crystal lies 6 meV per atom above another structure of this formula, one from the Materials Project in space group P2_1/c."]}, "run_times": {"this_property": ["HSE06 single point with band energies (18 atoms, 18 k-points, bands at 7 k-points): 24 s on 16 vCPUs (AMD EPYC).", "r²SCAN single point with independent-particle optics (18 atoms, 60 k-points, 30-point k-mesh for the optics, 164 bands, k·p interpolation between the k-points): 1.7 min on 4 vCPUs (AMD EPYC).", "r²SCAN single point with independent-particle optics (18 atoms, 60 k-points, 1 k-point for the optics, 65 empty bands): 41 s on 4 vCPUs (AMD EPYC).", "Together these used 16 vCPU-minutes."]}}